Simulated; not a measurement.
{"subject": "Diffusion of one Cu adatom on one layer of pseudomorphic Al on Ru(0001)", "series": ["Adatoms on one layer of pseudomorphic Al on Ru(0001), in which the adatom changes", "Cu adatoms on Ru(0001), with a pseudomorphic cap beneath them, in which the cap changes"], "substrate": "The cell has Al₁₆Ru₄₈ and one adatom, in 10.79 × 10.79 Å at 60°, and is 21.9 Å high. It was cut from the hcp crystal (a = 2.697 Å in r²SCAN+rVV10, and r²SCAN+rVV10's c/a of 1.577), with close-packed rows along x, and its lowest 32 atoms are held. The added element's arrangement is a chosen model, begun on the sites that continue the metal's own stacking, and wasn't compared with others, such as mixed, clustered or misfitted ones. The clean slab was relaxed in each semilocal method, also from one random shake, which found nothing lower by over 0.02 eV. No other reconstruction was tried, whatever the real face does.", "method": {"r²SCAN+rVV10": "Plane-wave PAW in the DFT code, with a cutoff of 450 eV (the middle of a smooth one), 3 × 3 k-points centred on Γ, Gaussian smearing of 0.15 eV extrapolated to zero, and a dipole correction. Sites and saddles were run without spin, unless a test of each found a lower magnetic state. Each site and saddle is converged to 0.03 eV/Å on DFT's own forces, and each saddle's DFT curvature along its path is negative or nearly zero, unless a doubt says otherwise. Forces had an SCF tolerance of 1e-6 eV an atom, which is looser than the default. Each energy had the default, and the program's search for lower electronic states.", "PBEsol": "Converged in the same way at its own lattice constant (-0.2%), with a cutoff of 420 eV. Its points began at r²SCAN+rVV10's, and it had no search of its own for other sites or paths.", "RPBE": "Converged in the same way at its own lattice constant (+1.4%), with a cutoff of 420 eV. r²SCAN+rVV10's points didn't give its barriers, so it had a search of its own, from those paths.", "search": "The learned potential PET-MAD-S v1.6.0, corrected to this case's 11 r²SCAN+rVV10 points, proposed the structures. From 6 unlike places it found 2 sites and traced 1 path between sites, and 4 exchanges with one surface atom, of which DFT followed the lowest if it came within about 0.6 eV of the hops. Every energy here is DFT's, but which sites a saddle joins, and the stability of each point in other directions, rest on that corrected potential. An exchange that DFT didn't follow can still end far below the adatom's lowest site.", "left_out": "The energies have no zero-point or thermal part, and no spin–orbit coupling. The cell is neutral, and the surface has no defects but those named."}, "known_errors": ["No measurement on a strained, capped, alloyed or partly covered metal was compared. Against 87 measured barriers on flat faces, mostly of metals, r²SCAN+rVV10's median error is 26% (0.08 eV), more often too high than too low, which misses our mark of 20%. Between cases that share an adatom or a substrate and differ by over 0.1 eV, it has the right order in 169 of 186 pairs, with a mean error of 47% of the mean difference. The measurements have errors too, and those of different laboratories sometimes differ severalfold. On the 67 that all three have, the median errors are 25% in r²SCAN+rVV10, 26% in PBEsol and 19% in RPBE.", "Against 26 measured adsorption energies of metal atoms, nearly all on metals, r²SCAN+rVV10's median error is 26% (0.53 eV; always guessing the measured median gives 15%), and it binds too strongly in 21. That misses our mark of 10%.", "A harder search from other starts, begun on another potential, was made for 24 random cases of this sort. It changed none of 31 barriers by over 0.03 eV, and 2 more had a value in only one of the searches. Rearranged structures are only met by chance, and it met one over 0.1 eV below the usual search's lowest in 1 of those cases. In one its lowest site was 1.6 eV (20%) higher.", "In 15 random cases on flat metals, two more layers with a finer k-mesh and more vacuum changed barriers by a mean of 0.01 eV (2% of their mean size) and at most 0.03 eV, and adsorption energies by a mean of 0.04 eV (1% or less of their mean size) and at most 0.14 eV. In 1 case the larger cell gave no barrier. In one more the two cells' lowest sites were unlike structures, 2.8 eV apart.", "In 11 random cases on flat metals, a wider cell changed barriers by a mean of 0.01 eV (3% of their mean size) and at most 0.07 eV, and adsorption energies by a mean of 0.04 eV (1% of their mean size) and at most 0.11 eV. In one more the two cells' lowest sites were unlike structures, 1.1 eV apart."], "meanings": "An adsorption energy is from the clean slab and the free atom, and is negative where the atom binds. A barrier for hopping is the highest saddle on the lowest route that was found from the adatom's lowest site to a copy of it, less that site's energy. A structure counts as rearranged, and not as a site, if an atom of the slab has left its place, or if the adatom lies over 2 Å below where it would touch the slab from above (by covalent radii).", "energies_eV": {"barrier for hopping, in the easiest direction": {"r²SCAN+rVV10": 0.081, "PBEsol": 0.074, "RPBE": 0.086}, "adsorption energy": {"r²SCAN+rVV10": -3.092, "PBEsol": -3.107, "RPBE": -2.44}}, "agreement_between_methods": ["The barrier for hopping spans 0.012 eV among these 3 methods, or 15% of their mean size.", "The adsorption energy spans 0.667 eV among these 3 methods, or 23% of their mean size.", "They agree on the sign of each energy that more than one of them gives."], "rates_per_second": {"about": "At 25, 100, 250 and 400 °C, for crossing one copy of that saddle from the site that its barrier counts from, by transition-state theory with no tunnelling or recrossing. Every method takes r²SCAN+rVV10's prefactors, which treat the adatom alone, on a held slab, as a quantum harmonic oscillator. The prefactors haven't been checked against measurements, and an error of 0.1 eV in a barrier changes a rate 49-fold at 25 °C and 5.6-fold at 400 °C.", "hopping, in the easiest direction": {"prefactor": "2.2e12, 2.2e12, 2.2e12, 2.2e12 (from vibrations of 3.0, 3.0 and 5.5 THz at the site, and 3.9 and 5.6 THz across the saddle)", "note": "The barrier is under 3 kT from 25 °C in PBEsol, and from 100 °C in r²SCAN+rVV10 and RPBE. The motion is then no longer by separate hops, and the rate is only a scale.", "r²SCAN+rVV10": "9.6e10, 1.8e11, 3.7e11, 5.5e11", "PBEsol": "1.3e11, 2.2e11, 4.3e11, 6.2e11", "RPBE": "7.9e10, 1.5e11, 3.3e11, 5.1e11", "fastest_over_slowest": "1.6, 1.5, 1.3, 1.2"}}, "routes_in_r²SCAN+rVV10": {"barrier for hopping, in the easiest direction": "Routes of this height span the whole plane. On the corrected potential one of them has 2 moves, of 1.6 and 1.6 Å, and advances by (-1.4, -2.3) Å."}, "sites_and_saddles_in_r²SCAN+rVV10": {"lowest site": {"place": "an hcp hollow (above an atom of the second layer)", "nearest_neighbours_A": "3 Al at 2.37", "height_over_the_clean_slab's_outermost_atom_A": 1.72, "most_displaced_atom_of_the_slab": "Al, by 0.05 Å", "adatom's_Hirshfeld_moment_muB": 0.0, "change_in_the_work_function_eV": -0.25, "atoms_around_the_adatom_A": "Cu 0.00 0.00 0.00; Al 0.00 1.59 -1.76; Al 1.38 -0.80 -1.76; Al -1.38 -0.80 -1.76; Al 2.71 1.56 -1.70; Al -2.71 1.56 -1.70; Al 0.00 -3.13 -1.70; Ru 0.00 0.00 -3.85"}, "saddle of the hop": {"energy_over_the_lowest_site_eV": 0.081, "place": "a bridge", "nearest_neighbours_A": "2 Al at 2.32, 1 Al at 2.77", "height_over_the_clean_slab's_outermost_atom_A": 1.72, "most_displaced_atom_of_the_slab": "Al, by 0.13 Å", "adatom's_Hirshfeld_moment_muB": 0.0, "change_in_the_work_function_eV": -0.27, "adatom's_rough_share_of_the_motion_along_the_path": 0.99, "atoms_around_the_adatom_A": "Cu 0.00 0.00 0.00; Al 0.69 -1.25 -1.82; Al -0.74 1.22 -1.82; Al 1.95 1.13 -1.61; Al -2.00 -1.16 -1.63; Ru -0.71 -0.41 -3.85; Al 3.38 -1.19 -1.73; Al 0.66 3.52 -1.72; Al -0.70 -3.54 -1.72; Al -3.42 1.17 -1.72"}, "other site 1": {"energy_over_the_lowest_site_eV": 0.014, "place": "an fcc hollow (above no atom of the second layer)", "nearest_neighbours_A": "3 Al at 2.40", "height_over_the_clean_slab's_outermost_atom_A": 1.76, "most_displaced_atom_of_the_slab": "Al, by 0.05 Å", "adatom's_Hirshfeld_moment_muB": 0.0, "change_in_the_work_function_eV": -0.32, "atoms_around_the_adatom_A": "Cu 0.00 0.00 0.00; Al -1.38 0.80 -1.79; Al 0.00 -1.60 -1.79; Al 1.39 0.80 -1.79; Al -2.71 -1.56 -1.76; Al 2.71 -1.56 -1.76; Al 0.00 3.13 -1.76; Ru -1.35 -0.78 -3.89; Ru 1.36 -0.78 -3.89; Ru 0.00 1.56 -3.89"}}, "in_the_other_searches": {"RPBE": {"lowest site": {"place": "an fcc hollow (above no atom of the second layer)", "nearest_neighbours_A": "3 Al at 2.46", "size_of_the_adatom's_moment_muB": 0.0}, "saddle of the easiest hop": {"place": "a bridge", "nearest_neighbours_A": "2 Al at 2.37", "size_of_the_adatom's_moment_muB": 0.0}}}, "clean_surface": {"work_function_eV": {"r²SCAN+rVV10": 4.44, "PBEsol": 4.39, "RPBE": 4.27}, "top_layer's_d_band_centre_from_the_Fermi_level_eV": {"r²SCAN+rVV10": {"Ru": -1.91}}}, "free_atom": {"moment_muB": {"r²SCAN+rVV10": 1.0, "PBEsol": 1.0, "RPBE": 1.0}}, "run_times": ["r²SCAN+rVV10 relaxation of a bulk metal in the DFT code (2 atoms): 12 s on 8 vCPUs (AMD EPYC).", "r²SCAN+rVV10 relaxation of a clean slab (64 atoms): 283 s on 16 vCPUs (AMD EPYC).", "search for sites and paths on the learned potential PET-MAD-S v1.6.0 (65 atoms): 248 s on 8 vCPUs (AMD EPYC).", "r²SCAN+rVV10 single points that steer the search in the DFT code, 2 runs (65 atoms): 30 to 100 s each on 16 vCPUs (AMD EPYC).", "search for sites and paths on the learned potential PET-MAD-S v1.6.0, corrected to the DFT points so far, 4 runs (65 atoms): 101 to 257 s each on 8 vCPUs (AMD EPYC, Intel Xeon).", "r²SCAN+rVV10 points that settle a minimum, and its search for lower states, in the DFT code, 2 runs (65 atoms): 295 to 702 s each on 16 vCPUs (AMD EPYC, Intel Xeon).", "r²SCAN+rVV10 points that settle a saddle, and its search for lower states, in the DFT code (65 atoms): 361 s on 16 vCPUs (AMD EPYC).", "r²SCAN+rVV10 single point of a clean slab, with the search for lower states, in the DFT code (64 atoms): 360 s on 16 vCPUs (AMD EPYC).", "r²SCAN+rVV10 states of a free atom in the DFT code (1 atoms): 31 s on 8 vCPUs (AMD EPYC).", "r²SCAN+rVV10 single points for the adatom's vibrations in the DFT code, 2 runs (65 atoms): 150 to 188 s each on 16 vCPUs (AMD EPYC).", "PBEsol relaxation of a bulk metal in the DFT code (2 atoms): 8 s on 8 vCPUs (AMD EPYC).", "PBEsol relaxation of a clean slab, 2 runs (64 atoms): 21 to 128 s each on 16 vCPUs (AMD EPYC).", "PBEsol single point of a clean slab, with the search for lower states, in the DFT code (64 atoms): 141 s on 16 vCPUs (AMD EPYC).", "PBEsol states of a free atom in the DFT code (1 atoms): 11 s on 8 vCPUs (AMD EPYC).", "PBEsol points that settle a minimum, and its search for lower states, in the DFT code, 2 runs (65 atoms): 139 s each on 16 vCPUs (AMD EPYC).", "PBEsol points that settle a saddle, and its search for lower states, in the DFT code (65 atoms): 208 s on 16 vCPUs (AMD EPYC).", "RPBE relaxation of a bulk metal in the DFT code (2 atoms): 8 s on 8 vCPUs (AMD EPYC).", "RPBE relaxation of a clean slab, 2 runs (64 atoms): 14 to 149 s each on 16 vCPUs (AMD EPYC).", "RPBE single point of a clean slab, with the search for lower states, in the DFT code (64 atoms): 157 s on 16 vCPUs (AMD EPYC).", "RPBE states of a free atom in the DFT code (1 atoms): 11 s on 8 vCPUs (AMD EPYC).", "RPBE points that settle a minimum, and its search for lower states, in the DFT code, 2 runs (65 atoms): 232 to 382 s each on 16 vCPUs (AMD EPYC, Intel Xeon).", "RPBE points that settle a saddle, and its search for lower states, in the DFT code (65 atoms): 236 s on 16 vCPUs (AMD EPYC).", "RPBE single points that steer the search in the DFT code (65 atoms): 65 s on 16 vCPUs (AMD EPYC)."]}